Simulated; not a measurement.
{"material": "amorphous Sn₆₅Ga₂₃Al₁₂ oxide", "family": "amorphous oxide semiconductors", "design": {"base": "Sn", "second": "Al", "second_percent": 12, "third": "Ga", "third_percent": 23, "fourth": null, "fourth_percent": 0}, "nominal_atomic_percent": {"Al": 4.25, "Ga": 8.14, "O": 64.6, "Sn": 23.01}, "method": "One cell of this glass, which learned potentials quenched from the melt and DFT then relaxed. One cell's values scatter about the glass's. Springs kept the hot anions from pairing. So fast a quench leaves more disorder than a real glass has, and the composition may really crystallise or unmix. VASP then calculated the cells in r²SCAN+rVV10 at one k-point, without spin. A cell counts as relaxed if no force is over 0.15 eV/Å. A learned potential proposes how the ions follow a strain or a field, and directions in which it slides are pinned. That can leave one cell's modulus a fifth too high. The moduli are Voigt's averages, an upper bound. Neighbours are counted within 1.32 times the cation's usual distance to its three nearest anions, and their means are over the cations. The mean bond length averages each kind of bond's median. The formation energy is from the elements' crystals and molecules, whose runs had their own cutoff and k-meshes, with no correction. The electrons' responses are plain r²SCAN's. The spectrum is of independent electrons on a finer mesh, with the empty bands raised by HSE06's shift. Tauc's line is fitted where α is 30,000 to 200,000 per cm, and no gap is given where it ends well below the cells' lowest transitions. The index is at 633 nm, from ε∞ in a finite field, with that spectrum's dispersion.", "check_against_measurements": {"summary": "Against measurements on dense films and bulk glasses of oxides and oxynitrides, this method's mean error, and its root-mean-square error in a change, were: density 1% low and 5% (45 cases); Young's modulus 18% low and 21% (29 cases); index 1% high and 3% (34 cases); dielectric constant κ 3% low and 37% (76 cases); Tauc gap 13% low and 23% (31 cases, and 1 with no value). Over amorphous materials of all sorts, they were 1% high and 2% for 50 bond lengths, and 1% high and 13% for 53 coordination numbers. No formation energy or thermal conductivity was compared.", "properties": {"density": {"bar": "met", "least_change_taken_as_resolved": "12%"}, "Young's modulus": {"bar": "missed, with an error in a change of 21% (23% among films), against a bar of 11% and 64% for predicting no change", "least_change_taken_as_resolved": "26%"}, "refractive index": {"bar": "missed, with an error in a change of 4.1% among films, against a bar of 3.5% and 19% for predicting no change", "least_change_taken_as_resolved": "7%"}, "dielectric constant κ": {"bar": "missed, with an error in a change of 37% (45% among films), against a bar of 15% and 90% for predicting no change", "least_change_taken_as_resolved": "57%"}, "mean bond length": {"bar": "missed, with an error in a change of 2.7% among films, against a bar of 2% and 22% for predicting no change", "least_change_taken_as_resolved": "4%"}, "mean coordination number": {"bar": "missed, with an error in a change of 13% (15% among films), against a bar of 10% and 69% for predicting no change", "least_change_taken_as_resolved": "17%"}}}, "atoms_in_the_cell": {"Al": 4, "Ga": 8, "O": 64, "Sn": 23}, "density_g_per_cm3": 6.022, "youngs_modulus_gpa": 139.167, "mean_coordination": 5.571, "mean_bond_length_angstrom": 2.011, "formation_energy_ev_per_atom": -1.95, "bulk_modulus_gpa": 127.058, "shear_modulus_gpa": 52.817, "failures": [], "structure_from_the_learned_potential": {"cubic_cell_side_angstrom": 10.693, "positions_angstrom": {"Al": [[7.381, 1.655, 9.748], [9.281, 2.829, 4.994], [10.248, 8.221, 0.643], [3.658, 5.468, 1.947]], "Ga": [[2.892, 1.032, 8.718], [5.268, 8.331, 1.276], [9.998, 0.704, 0.389], [4.975, 0.535, 2.905], [8.501, 5.435, 5.036], [5.277, 7.285, 4.262], [1.084, 3.222, 1.219], [8.098, 7.442, 2.889]], "O": [[1.093, 1.224, 0.384], [4.348, 0.64, 7.688], [0.145, 8.167, 2.341], [6.247, 7.865, 2.786], [8.059, 8.095, 8.45], [3.844, 8.291, 4.986], [3.951, 0.582, 4.568], [7.918, 3.696, 5.814], [0.73, 0.58, 5.057], [9.426, 6.709, 3.988], [3.51, 1.504, 1.964], [4.977, 4.214, 9.886], [6.177, 9.01, 10.603], [1.77, 10.424, 2.929], [8.4, 3.139, 3.143], [7.241, 5.669, 3.64], [8.312, 6.534, 6.504], [5.102, 4.392, 1.743], [3.041, 5.639, 6.615], [0.556, 6.279, 6.929], [7.185, 0.178, 8.765], [7.207, 2.958, 8.486], [2.037, 6.345, 1.916], [3.077, 2.614, 9.593], [1.465, 8.89, 0.285], [3.404, 10.451, 9.972], [10.643, 8.793, 8.165], [5.862, 6.152, 8.499], [7.655, 4.422, 0.483], [5.561, 3.328, 4.629], [5.641, 1.445, 10.281], [9.775, 0.29, 2.23], [2.66, 6.162, 9.126], [2.776, 4.037, 1.1], [4.149, 6.91, 0.857], [2.573, 3.327, 5.072], [2.508, 9.24, 6.943], [8.775, 1.184, 4.577], [4.17, 5.827, 3.639], [8.752, 9.122, 3.883], [0.9, 2.584, 2.93], [9.195, 10.289, 6.675], [6.386, 8.788, 5.564], [9.523, 9.641, 10.576], [6.341, 0.733, 6.117], [9.485, 1.21, 9.154], [1.621, 5.974, 4.598], [4.72, 3.673, 7.09], [8.861, 5.389, 8.997], [6.06, 2.049, 2.18], [5.622, 6.227, 5.747], [10.348, 2.856, 6.58], [0.617, 8.617, 5.211], [6.678, 10.627, 3.392], [8.799, 7.122, 1.16], [1.226, 0.874, 7.995], [10.15, 4.401, 4.695], [1.653, 3.776, 7.829], [5.173, 8.855, 7.793], [0.084, 6.823, 10.261], [4.246, 9.748, 1.921], [10.693, 3.57, 10.278], [10.572, 4.752, 1.811], [8.292, 1.524, 0.579]], "Sn": [[3.454, 4.458, 8.558], [2.486, 10.493, 1.08], [0.394, 6.218, 3.073], [10.677, 9.756, 3.595], [5.343, 10.223, 9.331], [8.008, 1.238, 2.566], [4.441, 9.94, 6.166], [2.171, 7.435, 5.94], [8.911, 9.896, 8.659], [4.417, 2.796, 0.577], [9.484, 5.267, 0.251], [7.734, 10.266, 5.189], [9.713, 6.938, 7.973], [6.526, 7.416, 7.168], [6.845, 4.77, 9.388], [6.371, 2.663, 6.532], [1.04, 4.434, 5.989], [0.148, 2.563, 8.501], [0.636, 10.077, 6.683], [4.227, 4.664, 5.309], [2.224, 7.076, 0.046], [2.192, 1.544, 3.95], [6.59, 3.94, 2.92]]}}, "structure_relaxed_by_dft": {"cubic_cell_side_angstrom": 10.682, "positions_angstrom": {"Al": [[7.369, 1.653, 9.734], [9.271, 2.826, 4.975], [10.245, 8.215, 0.639], [3.649, 5.47, 1.941]], "Ga": [[2.877, 1.03, 8.713], [5.267, 8.323, 1.267], [9.989, 0.71, 0.381], [4.975, 0.541, 2.905], [8.496, 5.43, 5.038], [5.286, 7.291, 4.26], [1.078, 3.209, 1.225], [8.101, 7.436, 2.884]], "O": [[1.099, 1.235, 0.386], [4.335, 0.649, 7.67], [0.144, 8.164, 2.338], [6.25, 7.864, 2.772], [8.046, 8.081, 8.454], [3.832, 8.288, 4.98], [3.947, 0.586, 4.569], [7.908, 3.683, 5.812], [0.742, 0.581, 5.065], [9.429, 6.707, 3.995], [3.5, 1.509, 1.967], [4.965, 4.215, 9.879], [6.178, 8.983, 10.567], [1.766, 10.414, 2.927], [8.402, 3.138, 3.148], [7.236, 5.672, 3.634], [8.313, 6.526, 6.512], [5.08, 4.379, 1.747], [3.057, 5.641, 6.614], [0.551, 6.266, 6.925], [7.174, 0.176, 8.757], [7.185, 2.959, 8.486], [2.031, 6.347, 1.904], [3.073, 2.614, 9.586], [1.456, 8.882, 0.281], [3.398, 10.428, 9.962], [10.634, 8.777, 8.157], [5.853, 6.132, 8.48], [7.628, 4.448, 0.53], [5.564, 3.327, 4.609], [5.633, 1.439, 10.28], [9.758, 0.281, 2.222], [2.672, 6.166, 9.101], [2.761, 4.04, 1.101], [4.148, 6.897, 0.842], [2.571, 3.327, 5.059], [2.508, 9.233, 6.951], [8.768, 1.176, 4.568], [4.166, 5.834, 3.628], [8.746, 9.106, 3.882], [0.879, 2.568, 2.942], [9.18, 10.267, 6.664], [6.381, 8.761, 5.542], [9.51, 9.629, 10.563], [6.326, 0.722, 6.103], [9.466, 1.207, 9.138], [1.633, 5.969, 4.597], [4.704, 3.658, 7.075], [8.844, 5.363, 8.998], [6.06, 2.046, 2.184], [5.63, 6.209, 5.74], [10.331, 2.846, 6.563], [0.63, 8.604, 5.207], [6.677, 10.602, 3.378], [8.807, 7.105, 1.154], [1.209, 0.875, 7.991], [10.146, 4.397, 4.688], [1.648, 3.771, 7.819], [5.166, 8.845, 7.778], [0.083, 6.811, 10.234], [4.24, 9.737, 1.918], [10.663, 3.561, 10.267], [10.56, 4.742, 1.823], [8.285, 1.553, 0.576]], "Sn": [[3.455, 4.452, 8.539], [2.482, 10.479, 1.08], [0.401, 6.218, 3.076], [10.666, 9.749, 3.597], [5.334, 10.214, 9.313], [8.001, 1.241, 2.561], [4.431, 9.933, 6.157], [2.173, 7.426, 5.947], [8.901, 9.881, 8.646], [4.403, 2.794, 0.574], [9.477, 5.252, 0.261], [7.723, 10.247, 5.178], [9.705, 6.921, 7.986], [6.522, 7.405, 7.161], [6.833, 4.769, 9.402], [6.354, 2.656, 6.521], [1.041, 4.433, 5.979], [0.133, 2.567, 8.48], [0.635, 10.061, 6.682], [4.23, 4.665, 5.289], [2.224, 7.072, 0.034], [2.192, 1.543, 3.95], [6.598, 3.949, 2.889]]}}, "run_times": ["melt and quench on the learned potential PET-MAD-S 1.6 (with VASP's single points, to correct its pressure), 6 runs (96 to 104 atoms): 2,966 to 6,087 s each on 16 vCPUs (AMD EPYC, Intel Xeon).", "r²SCAN+rVV10 relaxation in VASP, 6 runs (96 to 104 atoms): 691 to 4,136 s each on 16 vCPUs (AMD EPYC).", "r²SCAN response to a field in VASP, 4 runs (96 to 99 atoms): 2,522 to 3,142 s each on 16 vCPUs (AMD EPYC).", "r²SCAN+rVV10 force constants in VASP, 4 runs (96 to 99 atoms): 1,146 to 2,903 s each on 16 vCPUs (AMD EPYC).", "r²SCAN+rVV10 elastic constants in VASP, 5 runs (96 to 104 atoms): 2,039 to 2,726 s each on 16 vCPUs (AMD EPYC, Intel Xeon).", "HSE06 levels in VASP, 4 runs (96 to 99 atoms): 183 to 383 s each on 16 vCPUs (AMD EPYC, Intel Xeon).", "r²SCAN optical spectrum in VASP, 4 runs (96 to 99 atoms): 1,713 to 2,114 s each on 16 vCPUs (AMD EPYC).", "r²SCAN+rVV10 elastic constants in VASP, with no result: 4,181 s on 16 vCPUs (AMD EPYC)."]}